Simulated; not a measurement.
{"formula": "La2TaNbN5", "space_group": "Cmc2_1", "property": "orbital make-up of the electronic states", "method": {"name": "r²SCAN, with Löwdin's projections of the states", "program": "our DFT code", "known_error": "In our tests on 61 crystals, our DFT code and VASP agreed within 0.05 eV on a centre and 1 point on a share nine times in ten, but another choice of orbitals often changes a share by 10 to 60% of itself, and typically moves a centre by 0.1 eV, or by 0.3 for an early metal's d and 0.7 for a metal's p."}, "notes": ["Our DFT code projects the states on free atoms' orbitals, made orthogonal by Löwdin's method, and our own script averages over energy, so counts and shares are approximate.", "A shell's centre is the mean energy of the middle 80% of its filled states, over all its element's atoms, and its marks are the means around their 10% and 90% points. Its count includes its share of the bonds, so a formally empty shell has one too.", "What a shell has below the lowest energy that is counted, as in the 2s bands of N, O and F, is left out, so its count can be short.", "Energies are from the Fermi level, and states are counted down to −12 eV. A shell may have gaps between its marks, so its centre is a mean and needn't be a level. Weight in a distant band can pull a mark far out, and the centre too.", "Densities of states are of both spins, and are converged to about 5%, except beside narrow peaks and in dips. Those at the Fermi level are averaged over about 0.1 eV, so beside a steep edge they take in its tail.", "The rest of the states lies in shells that aren't named, such as most elements' outer s, or in no orbital, as between the atoms. Most metals' empty p shells aren't projected on, so their neighbours' counts and shares take in part of that weight.", "The d shell of La is wide enough to take in part of the neighbours' states, so its weight in the filled states and at the Fermi level can be too high.", "The f shell of La is empty in the free atom, so its count is mixed in from other states, and its weight in the filled states and at the Fermi level depends much on the projection.", "These states are calculated without spin–orbit coupling, which would split Ta 5d."], "values": {"filled_shells": {"La 5d": {"electrons_per_atom": 1.4, "centre_eV": -4.05, "lower_mark_eV": -5.8, "upper_mark_eV": -1.7}, "La 4f": {"electrons_per_atom": 0.2, "centre_eV": -3.17, "lower_mark_eV": -5.2, "upper_mark_eV": -1.1}, "Ta 5d": {"electrons_per_atom": 2.8, "centre_eV": -4.57, "lower_mark_eV": -6.0, "upper_mark_eV": -1.5}, "Nb 4d": {"electrons_per_atom": 3.0, "centre_eV": -4.98, "lower_mark_eV": -6.3, "upper_mark_eV": -2.0}, "N 2p": {"electrons_per_atom": 4.0, "centre_eV": -4.14, "lower_mark_eV": -6.0, "upper_mark_eV": -2.5}}, "states_at_the_fermi_level_per_eV_per_atom": 0.31, "mean_states_per_eV_per_atom_in_ranges_from_the_fermi_level": {"−1.5 to 0 eV": 0.074, "−0.3 to 0 eV": 0.19, "0 to 0.3 eV": 0.44, "0 to 1.5 eV": 0.43}, "shares_at_the_fermi_level_percent": {"Nb 4d": 35, "Ta 5d": 24, "N 2p": 17, "La 5d": 15, "La 4f": 6, "the rest": 4}, "states_at_the_fermi_level_per_eV_per_atom_of_its_element": {"La 5d": 0.2, "La 4f": 0.082, "Ta 5d": 0.65, "Nb 4d": 0.96, "N 2p": 0.093}}, "structure": {"cell": {"a": 3.408, "b": 13.585, "c": 10.909}, "sites": [["La", "4a", 0, 0.1066, 0], ["La", "4a", 0, 0.147, 0.3987], ["Ta", "4a", 0, 0.2244, 0.6744], ["Nb", "4a", 0, 0.4662, 0.2298], ["N", "4a", 0, 0.0549, 0.6414], ["N", "4a", 0, 0.2784, 0.0485], ["N", "4a", 0, 0.316, 0.2969], ["N", "4a", 0, 0.3677, 0.6862], ["N", "4a", 0, 0.4921, 0.8974]], "relaxed_in": "r²SCAN", "starting_structure": "a calculated one from the Alexandria database"}, "ground_state": {"method": "r²SCAN", "program": "our DFT code", "energy_above_hull_meV_per_atom": 78, "magnetic_order": "none"}, "notes_on_the_results": {"notes": ["Within 1.5 eV of the Fermi level the density of states, per eV and atom and averaged over about 0.1 eV, is highest (0.65) at +1.30 eV. Unaveraged, it is under 0.002, as in a gap or a very light band, from about −1.88 to −1.23 eV."]}, "run_times": {"this_property": ["Our DFT code, r²SCAN single point with density of states (18 atoms, 484 k-points, 2,400-point k-mesh for the density of states): 2.5 min on 16 vCPUs (AMD EPYC)."]}}